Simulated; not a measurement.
{"formula": "La5Rh2", "space_group": "C2/c", "property": "a calculation that gave no result", "of": {"calculation": "a slab", "settings": {"faces": 3, "most_electrons": 2100, "hybrid_electrons": 1200, "states": true, "thickness": 12, "hybrid": false}, "face": "(1 1 0)"}, "method": {"name": "a slab, for the crystal as relaxed in r²SCAN", "program": "dft"}, "caution": "The crystal's structure or ground state is in some doubt; see the notes after the results.", "structure": {"cell": {"a": 17.326, "b": 6.75, "c": 7.333, "beta": 95.86}, "sites": [["La", "4e", 0, 0.0744, 0.25], ["La", "8f", 0.0934, 0.3962, 0.9122], ["La", "8f", 0.2142, 0.066, 0.3287], ["Rh", "8f", 0.1101, 0.2037, 0.5861]], "relaxed_in": "r²SCAN", "starting_structure": "a calculated one from the Alexandria database"}, "ground_state": {"method": "r²SCAN", "program": "dft", "energy_above_hull_meV_per_atom": 8, "magnetic_order": "ferromagnetic", "kind_of_order_is_decided_in_this_method": false}, "notes_on_the_results": {"notes": ["The slab of (1 1 0) gave no values. A run needed more time or memory than it was given.", "The remaining notes are on the crystal's structure and ground state.", "The magnetic order is undecided, since the lowest states are too close to rank with confidence. DFT often gives a metal weak moments that the real one lacks, so this one's may not be real."]}, "run_times": {"this_calculation": ["The learned potential PET-OMat, first guess at the structure, which DFT may not use (14 atoms): 10 s on 4 vCPUs (AMD EPYC).", "The learned potential PET-OMat, screening and relaxations of candidate slabs, 3 runs (at most 96 atoms): from 61 s (1 face) to 4.3 min (15 faces) on 16 vCPUs, summing to 6.4 min.", "r²SCAN relaxation in a fixed cell, 3 runs (28 atoms, spin-polarised, cell with vacuum): from 23 min (30 k-points, 7 steps) to 44 min (24 k-points, 9 steps) on 16 vCPUs (AMD EPYC), summing to 91 min.", "r²SCAN single point, 3 runs (spin-polarised): from 4.8 min (28 atoms, 72 k-points, cell with vacuum) to 8.1 min (14 atoms, 576 k-points) on 16 vCPUs (AMD EPYC), summing to 20 min.", "r²SCAN single point (28 atoms, 54 k-points, spin-polarised, cell with vacuum): 37 min on 32 vCPUs (AMD EPYC).", "r²SCAN single point, with its SCF unconverged (28 atoms, 54 k-points, spin-polarised, cell with vacuum): 44 min on 16 vCPUs (Intel Xeon).", "r²SCAN relaxation in a fixed cell, with its SCF unconverged (56 atoms, 12 k-points, spin-polarised, cell with vacuum, 5 steps): 5.5 h on 16 vCPUs (AMD EPYC).", "r²SCAN relaxation in a fixed cell, out of memory (56 atoms, 12 k-points, spin-polarised, cell with vacuum): 2 s on 32 vCPUs (AMD EPYC).", "r²SCAN relaxation in a fixed cell, unfinished (56 atoms, 12 k-points, spin-polarised, cell with vacuum): 13 h on 16 vCPUs (AMD EPYC).", "Together these used 350 vCPU-hours."]}}